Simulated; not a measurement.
{"formula": "CaScO(AsO4)", "space_group": "C2/c", "property": "dielectric response", "method": {"name": "r²SCAN perturbation theory, at 0 K", "program": "dft", "known_error": "In our tests against measurements, in r²SCAN, electronic permittivities under 5, in transition metals' compounds, were typically 10% off (4 crystals), and static ones under 20 were 4% off (85, mostly measured at room temperature)."}, "notes": ["The indices and the reflectance, at normal incidence, hold well below the gap and above the vibrations, and the polarisability is by Clausius and Mossotti's relation. A single permittivity is a mean over directions, and the single index and the reflectance follow from the mean electronic permittivity. The principal indices are listed lowest first, and the birefringence is their spread.", "Tensors have x along a and y in the plane of a and b, and a Born tensor is that of the atom at its site's listed position, with a row for each direction of the field. An element's sites are numbered in the structure's order.", "The listed frequencies are harmonic, at Γ and transverse, with each degenerate set given once. Stability away from Γ wasn't calculated.", "The remaining notes are on the crystal's structure and ground state.", "The gap in r²SCAN is typically 20 to 30% too narrow, by our tests."], "structure": {"cell": {"a": 6.837, "b": 9.097, "c": 7.242, "beta": 112.54}, "sites": [["Ca", "4e", 0, 0.3233, 0.25], ["Sc", "4a", 0, 0, 0], ["As", "4e", 0, 0.6745, 0.25], ["O", "4e", 0, 0.0846, 0.25], ["O", "8f", 0.1122, 0.2187, 0.6254], ["O", "8f", 0.1711, 0.4393, 0.9204]], "relaxed_in": "r²SCAN", "starting_structure": "a calculated one from the Alexandria database"}, "values": {"static_permittivity": 15.1, "electronic_permittivity": 3.44, "ionic_permittivity": 11.6, "refractive_index": 1.85, "principal_refractive_indices": [1.785, 1.858, 1.914], "birefringence": 0.129, "reflectance_below_the_gap": 0.089, "electronic_polarisability_Å3_per_formula_unit": 11.1, "static_permittivity_tensor": [[14.4, 0, -3.5], [0, 10.7, 0], [-3.5, 0, 20.1]], "electronic_permittivity_tensor": [[3.22, 0, -0.13], [0, 3.45, 0], [-0.13, 0, 3.63]], "born_charges_e": [{"site": "Ca", "mean": 2.5, "tensor": [[2.4, 0, 0.04], [0, 2.9, 0], [-0.06, 0, 2.2]]}, {"site": "Sc", "mean": 4.1, "tensor": [[3.64, 0.04, -0.75], [0.14, 3.7, 0.35], [-0.12, 0.69, 4.96]]}, {"site": "As", "mean": 3.53, "tensor": [[3.42, 0, 0.3], [0, 3.76, 0], [-0.2, 0, 3.4]]}, {"site": "O1", "mean": -2.71, "tensor": [[-1.8, 0, 1.05], [0, -2.42, 0], [0.95, 0, -3.9]]}, {"site": "O2", "mean": -1.86, "tensor": [[-1.79, 0.39, 0.22], [0.29, -2.12, -0.54], [0.22, -0.51, -1.69]]}, {"site": "O3", "mean": -1.85, "tensor": [[-2.05, -0.45, -0.54], [-0.45, -1.85, -0.25], [-0.5, -0.36, -1.65]]}], "infrared_active_frequencies_cm-1": [82, 125, 132, 176, 190, 205, 229, 246, 246, 266, 277, 289, 354, 364, 389, 397, 440, 449, 521, 546, 778, 795, 817, 840], "permittivity_that_each_adds": [3.72, 0.11, 0.3, 1.21, 0.38, 0.41, 0.04, 0.28, 0.88, 0.32, 0.98, 0.18, 0.04, 0.83, 0.27, 0.0, 0.01, 0.2, 0.88, 0.14, 0.16, 0.15, 0.12, 0.02], "other_optical_frequencies_cm-1": [43, 105, 130, 131, 171, 211, 240, 251, 258, 284, 336, 385, 426, 438, 457, 523, 691, 794, 809, 843, 872], "highest_polar_longitudinal_frequency_cm-1": 889}, "ground_state": {"method": "r²SCAN", "program": "dft", "energy_above_hull_meV_per_atom": 24, "magnetic_order": "none"}, "notes_on_the_results": {"notes": ["Of the 11.6 that the ions add to the mean permittivity, 3.72 comes from the vibration at 82 cm⁻¹ (kinetic energy 77% Ca, 10% Sc and 10% O), 1.21 from that at 176 cm⁻¹ (57% O and 28% Ca) and 0.98 from that at 277 cm⁻¹ (49% Sc and 47% O). The polar vibrations' mean frequency, weighted by what each adds and taken over inverse squares, is 130 cm⁻¹.", "The lowest optical vibration's kinetic energy is 48% Ca and 43% O, and the highest one's 84% O and 16% As.", "The structure's symmetry forbids piezoelectricity."]}, "run_times": {"this_property": ["r²SCAN DFPT Γ-point phonons, permittivity and Born charges with their ground state (16 atoms, 48 k-points, further k-points of its own for the field's response): 27 s on 16 vCPUs (Intel Xeon)."]}}